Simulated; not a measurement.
{"formula": "SiC", "crystal": "3C-SiC", "space_group": "F-43m", "property": "how much a point defect lowers the lattice thermal conductivity", "of": {"defect": "Na on C's site", "site": "4c (0.25, 0.25, 0.25)", "charge": 2, "unpaired_electrons": 1, "guest's_distance_from_that_site_in_r²SCAN_Å": 0.91, "masses_amu": {"Na": 23.0, "C": 12.0}, "1e20_per_cm3_as_percent_of_the_atoms": 0.1}, "series": ["Defects on C's site in 3C-SiC, at a charge of +2, as scatterers of heat", "Na on C's site in 3C-SiC, at each charge, as a scatterer of heat", "Na on C's site in different crystals, at a charge of +2, as a scatterer of heat"], "method": {"programs": "VASP 6.6.1 for the forces, phono3py 4.13 for three-phonon scattering and the Boltzmann equation, FourPhonon 1.3 for four-phonon scattering, and our own scripts for the sum over the three lowest branches, isotope scattering (by Tamura's formula), relaxations, force constants and T-matrix", "steps": ["The defect's spin and starting structure were taken from a separate search of ours in VASP, among several structures. By that search's energies in r²SCAN, set against HSE06's band edges, this is its stable charge for Fermi levels from 1.07 to 1.69 eV above the valence-band top, in a gap of 2.23 eV.", "It was relaxed in r²SCAN in supercells of 64 and 216 sites, and from r²SCAN's structure in HSE06 and in PBEsol in 64, each at that method's own lattice constants, in a uniform background charge, with its spin held. Since one k-point can distort a defect in the small supercell, r²SCAN relaxed it there with 4 symmetric ones, and the force that one alone then leaves was taken out of the other two methods' relaxations. Its distances and stretching constants are given for the large supercell in r²SCAN, and for the small one in the other two. ", "In each of those, force constants were calculated for the guest and its first neighbours, and for any far-moved or spin-bearing atoms and their neighbours, by moves of ±0.02 Å, with symmetry used for equivalent atoms. In r²SCAN's small supercell that was done for the nearest 19 atoms, out to about the second neighbours, and every method takes the outer ones' part from there. HSE06 and PBEsol take the change from the small supercell to the large one from r²SCAN. Further out, to about 8 Å, the change in the force constants comes from the defect's strain and the pure crystal's third-order constants.", "Each phonon's rate of scattering is the T-matrix's, which holds to all orders for one defect in an endless crystal (after Mingo and others, 2010). It's averaged over the defect's orientations, multiplied by the concentration, and added to the phonon's other rates. A rate that is given for a frequency is a weighted mean over the phonons within about 12% of it, each scaled to it as the fourth power (or within about 20% and as the square, for the pure crystal's). So near a sharp resonance it can be far from the rate at that very frequency. Mass and bonds interfere, so their separate parts don't add up to the whole. A resonance here is a frequency at which one scattering channel's phase shift rises through an odd multiple of π/2, where that channel scatters as strongly as it can. It may be sharp or very broad, and is counted only if the shift goes on by at least 0.1π before it falls back. The shifts are found with the crystal's spectrum smoothed over about 0.2% of its highest frequency, so a resonance that needs a sharper feature of that spectrum, such as a flat band's edge, isn't counted. In 200 tests on coarser grids of frequencies and wavevectors, 96% gave the same result within 3%. In the others the lowest resonance moved by up to 60%, or was found on only one grid.", "The pure crystal was relaxed in each method, at 0 K and with no thermal expansion. HSE06's was relaxed in r²SCAN with the hybrid's change in the forces and stress added, as found in a supercell of 64 atoms.", "Its harmonic force constants come from moving each atom by ±0.02 Å, in r²SCAN in a supercell of 216 atoms. HSE06's and PBEsol's are those, plus the method's own difference from r²SCAN in 64 atoms. Each supercell has one k-point, away from Γ, and a cutoff of 420 eV. The dipoles' long-range part has VASP's Born charges in PBEsol, and the electronic permittivity in r²SCAN from our DFT code. It's multiplied by 1.02 in HSE06 and 0.92 in PBEsol, as fitted to their distant force constants.", "Its third- and fourth-order constants were fitted to the forces in small, randomly shaken supercells, in r²SCAN and in PBEsol. HSE06 has no fit of its own. It takes r²SCAN's, with the third order multiplied by 1.02, the ratio of the two methods' cubic forces in one shaken supercell.", "The conductivity is the lattice's alone, with three-phonon, four-phonon and natural isotope scattering, and is a mean over directions unless one is named. Relaxation times were summed over a mesh of 29,791 wavevectors, except in the three lowest branches, which our own script summed over 6,000 distinct ones that crowd towards Γ. There the three- and four-phonon rates are interpolated, with the three-phonon ones near Γ calculated on meshes two and four times as fine. For longer waves than were calculated, both are taken to fall as the square of the frequency. What the full solution of the Boltzmann equation adds to the relaxation times' result was taken from a mesh of 9,261 wavevectors, and the tunnelling between branches was added."], "known_error": "This method missed our pass mark against measurements at 300 K. For 11 impurities that give few free carriers, r²SCAN's added thermal resistivity is typically off by a factor of 1.6, either way, where the mark was 1.5. The worst three are off by 2.5 to 3, and the conductivity itself typically by 22%. Of 21 pairs of their samples that differ clearly, 15 are in the right order. A twelfth impurity gave no result. It's much worse for dopants that give free carriers. For five in Si, 3C-SiC and GaN, the measured added resistivity is typically four times r²SCAN's, and can be far more, probably because the carriers' own scattering is left out. So these values aren't those of a crystal with that many free carriers. The change in the force constants is cut off beyond the nearest atoms, in every method alike. Against r²SCAN's own forces for a frozen sound wave, on ten dopants, that put the bonds' part of the scattering off by about 10% in the middle of the acoustic band, and by a typical factor of 1.5 (2.7 at worst) at the lowest frequencies tested, either way. Against published calculations of 12 defects, r²SCAN's added resistivity is within 40% for nine. For three shallow dopants it's about two to four times smaller than theirs, which we haven't explained."}, "results": {"r²SCAN": {"mean_conductivity_at_300_K_without_free_carriers_W_per_m_K": {"pure": 477, "1e17 per cm³": 475, "1e18 per cm³": 456, "1e19 per cm³": 352, "1e20 per cm³": 158, "1e21 per cm³": 47.2}, "defects_per_cm3_that_lower_it_by": {"a tenth": 2.6e+18, "half": 3.8e+19}, "with_1e20_defects_per_cm3": {"fall_at_300_K_percent": 67, "added_thermal_resistivity_at_300_K_m_K_per_kW": 4.2, "conductivity_at_300_K_with_part_of_the_scattering_W_per_m_K": {"the change of mass alone": 435, "the change of the bonds alone": 166}, "other_conductivities_W_per_m_K": {"at 200 K": {"pure": 921, "with_defects": 211}, "at 400 K": {"pure": 317, "with_defects": 130}, "at 600 K": {"pure": 190, "with_defects": 97.9}, "with boundaries that limit free paths to 20 nm, at 300 K": {"pure": 37.9, "with_defects": 27.4}, "with boundaries that limit free paths to 100 nm, at 300 K": {"pure": 115, "with_defects": 55.1}, "with boundaries that limit free paths to 1000 nm, at 300 K": {"pure": 282, "with_defects": 86.0}}, "below_which_half_of_the_heat_is_carried_by_relaxation_times_at_300_K": {"frequency_THz": {"pure": 5.7}, "free_path_nm": {"pure": 470}}, "mean_scattering_rates_of_phonons_at_300_K_per_ns": {"2 THz": {"by_their_mass_alone": 0.01, "in_the_pure_crystal": 1.9}, "3 THz": {"by_their_mass_alone": 0.055, "in_the_pure_crystal": 9.2}, "4 THz": {"by_their_mass_alone": 0.19, "in_the_pure_crystal": 8.1}, "6 THz": {"in_the_pure_crystal": 25}, "8 THz": {"by_their_mass_alone": 6.8, "in_the_pure_crystal": 28}, "12 THz": {"by_their_mass_alone": 6.2, "in_the_pure_crystal": 100}}}, "lowest_resonance": {"frequency_THz": 1.7}, "the_guest's_neighbours": [{"to": "1 Si", "distance_Å": 2.27, "stretching_constant_eV_per_Å2": 8.9}, {"to": "1 Si", "distance_Å": 2.32, "stretching_constant_eV_per_Å2": 8.1}, {"to": "2 C", "distance_Å": 2.49, "stretching_constant_eV_per_Å2": 1.0}, {"to": "2 Si", "distance_Å": 2.64, "stretching_constant_eV_per_Å2": 4.0}], "C's_neighbours_in_the_pure_crystal": [{"to": "4 Si", "distance_Å": 1.89, "stretching_constant_eV_per_Å2": 10.0}], "principal_stiffnesses_against_moving_that_atom_alone_eV_per_Å2": {"Na": [1.7, 6.5, 15.5], "C in the pure crystal": [25.4, 25.4, 25.4]}}, "HSE06": {"mean_conductivity_at_300_K_without_free_carriers_W_per_m_K": {"pure": 517, "1e17 per cm³": 514, "1e18 per cm³": 492, "1e19 per cm³": 377, "1e20 per cm³": 158, "1e21 per cm³": 41.9}, "defects_per_cm3_that_lower_it_by": {"a tenth": 2.4e+18, "half": 3.4e+19}, "with_1e20_defects_per_cm3": {"fall_at_300_K_percent": 69, "added_thermal_resistivity_at_300_K_m_K_per_kW": 4.4, "conductivity_at_300_K_with_part_of_the_scattering_W_per_m_K": {"the change of mass alone": 469, "the change of the bonds alone": 163}, "other_conductivities_W_per_m_K": {"at 200 K": {"pure": 986, "with_defects": 202}, "at 400 K": {"pure": 344, "with_defects": 133}, "at 600 K": {"pure": 207, "with_defects": 102}, "with boundaries that limit free paths to 20 nm, at 300 K": {"pure": 39.1, "with_defects": 28.0}, "with boundaries that limit free paths to 100 nm, at 300 K": {"pure": 121, "with_defects": 56.8}, "with boundaries that limit free paths to 1000 nm, at 300 K": {"pure": 305, "with_defects": 90.9}}, "below_which_half_of_the_heat_is_carried_by_relaxation_times_at_300_K": {"frequency_THz": {"pure": 5.8}, "free_path_nm": {"pure": 510}}, "mean_scattering_rates_of_phonons_at_300_K_per_ns": {"2 THz": {"by_their_mass_alone": 0.01, "in_the_pure_crystal": 1.9}, "3 THz": {"by_their_mass_alone": 0.055, "in_the_pure_crystal": 8.5}, "4 THz": {"by_their_mass_alone": 0.19, "in_the_pure_crystal": 7.4}, "6 THz": {"in_the_pure_crystal": 22}, "8 THz": {"in_the_pure_crystal": 28}, "12 THz": {"by_their_mass_alone": 6.3, "in_the_pure_crystal": 91}}}, "lowest_resonance": {"frequency_THz": 1.4}, "the_guest's_neighbours": [{"to": "2 Si", "distance_Å": 2.28, "stretching_constant_eV_per_Å2": 8.7}, {"to": "2 Si", "distance_Å": 2.63, "stretching_constant_eV_per_Å2": 4.2}], "C's_neighbours_in_the_pure_crystal": [{"to": "4 Si", "distance_Å": 1.88, "stretching_constant_eV_per_Å2": 10.5}], "principal_stiffnesses_against_moving_that_atom_alone_eV_per_Å2": {"Na": [1.7, 6.1, 16.2], "C in the pure crystal": [26.1, 26.1, 26.1]}}, "PBEsol": {"mean_conductivity_at_300_K_without_free_carriers_W_per_m_K": {"pure": 463, "1e17 per cm³": 460, "1e18 per cm³": 440, "1e19 per cm³": 333, "1e20 per cm³": 148, "1e21 per cm³": 43.8}, "defects_per_cm3_that_lower_it_by": {"a tenth": 2.3e+18, "half": 3.4e+19}, "with_1e20_defects_per_cm3": {"fall_at_300_K_percent": 68, "added_thermal_resistivity_at_300_K_m_K_per_kW": 4.6, "conductivity_at_300_K_with_part_of_the_scattering_W_per_m_K": {"the change of mass alone": 422, "the change of the bonds alone": 151}, "other_conductivities_W_per_m_K": {"at 200 K": {"pure": 892, "with_defects": 203}, "at 400 K": {"pure": 306, "with_defects": 120}, "at 600 K": {"pure": 182, "with_defects": 89.8}, "with boundaries that limit free paths to 20 nm, at 300 K": {"pure": 37.5, "with_defects": 26.8}, "with boundaries that limit free paths to 100 nm, at 300 K": {"pure": 113, "with_defects": 53.1}, "with boundaries that limit free paths to 1000 nm, at 300 K": {"pure": 279, "with_defects": 82.3}}, "below_which_half_of_the_heat_is_carried_by_relaxation_times_at_300_K": {"frequency_THz": {"pure": 5.5}, "free_path_nm": {"pure": 510}}, "mean_scattering_rates_of_phonons_at_300_K_per_ns": {"2 THz": {"by_their_mass_alone": 0.012, "in_the_pure_crystal": 2.6}, "3 THz": {"by_their_mass_alone": 0.065, "in_the_pure_crystal": 8.7}, "4 THz": {"by_their_mass_alone": 0.23, "in_the_pure_crystal": 7.2}, "6 THz": {"by_their_mass_alone": 1.7, "in_the_pure_crystal": 25}, "8 THz": {"in_the_pure_crystal": 32}, "12 THz": {"by_their_mass_alone": 5.2, "in_the_pure_crystal": 100}}}, "the_guest's_neighbours": [{"to": "2 Si", "distance_Å": 2.3, "stretching_constant_eV_per_Å2": 8.1}, {"to": "2 Si", "distance_Å": 2.63, "stretching_constant_eV_per_Å2": 4.0}], "C's_neighbours_in_the_pure_crystal": [{"to": "4 Si", "distance_Å": 1.89, "stretching_constant_eV_per_Å2": 10.1}], "principal_stiffnesses_against_moving_that_atom_alone_eV_per_Å2": {"Na": [1.6, 6.1, 14.4], "C in the pure crystal": [24.3, 24.3, 24.3]}}}, "structure": {"host": {"cell_in_Å": {"r²SCAN": {"a": 4.354}, "HSE06": {"a": 4.344}, "PBEsol": {"a": 4.358}}, "sites_in_r²SCAN": [["Si", "4a", 0.0, 0.0, 0.0], ["C", "4c", 0.25, 0.25, 0.25]], "starting_structure": "a measured one from the Crystallography Open Database"}, "the_guest's_place_in_r²SCAN_as_fractions_of_the_cell": [0.455, 0.274, 0.227], "nearby_atoms_in_r²SCAN_in_Å_from_the_guest_with_x_along_a_and_y_in_the_plane_of_a_and_b": [["Na", 0.0, 0.0, 0.0], ["Si", 0.67, 1.53, -1.54], ["Si", 0.5, -1.61, 1.6], ["C", 1.33, 2.1, 0.09], ["C", 1.33, -0.1, -2.1], ["C", 1.3, -0.13, 2.29], ["Si", -2.13, -1.21, -0.98], ["C", 1.3, -2.29, 0.12], ["Si", -2.13, 0.98, 1.21], ["Si", 2.42, 0.99, 1.18], ["Si", 2.42, -1.18, -0.99], ["C", -0.89, 2.01, 2.22], ["C", -0.89, -2.23, -2.02], ["C", -0.93, 2.13, -2.13]]}, "notes": {"on all the methods": ["These values are for this defect alone, spread at random, with no clusters or precipitates. The higher concentrations may be far more than the crystal can dissolve.", "A charged defect comes with free carriers or with other defects that balance its charge, and their own scattering is left out, as is any heat that carriers conduct. For a shallow dopant, the free carriers can scatter more than the dopant does.", "The charge's pull on the ions is included only within the supercell. In 16 tests in r²SCAN, carrying it on to 11 Å by Coulomb's law typically raised the added resistivity by about 10% (from −4 to +21%), so it's probably a little low here, unless other charges screen that pull. The rates at the lowest frequencies typically rose by half, and at most nearly threefold, while some others fell. In 56 more tests it moved the lowest resonance by over 10% in about a tenth, and at most by a factor of two.", "Scattering by the defect's spin, or by its hopping between equivalent distortions, is left out.", "In r²SCAN the guest has moved 0.9 Å off the site of the C that it replaces, so it isn't a plain substitution.", "In r²SCAN the defect has less symmetry in the small supercell than in the large one. So where HSE06 and PBEsol split neighbours or stiffnesses that are alike in r²SCAN, that's probably their small supercell's doing.", "Spin–orbit coupling is left out.", "In r²SCAN, the added resistivity at 1e20 per cm³ changes by 7.1% without the finest mesh of wavevectors, by relaxation times, and by 0.61% if the second neighbours' own force constants come from the strain alone.", "In the small supercell, one k-point leaves a force of up to 0.22 eV/Å in r²SCAN on the structure that was relaxed with several. So the defect feels its periodic images strongly there, and the other methods' differences from r²SCAN are less sure.", "The pure crystal's own force constants and scattering rates were calculated once beforehand, in 93 core-hours, which the runs below leave out.", "VASP prints its BRMIX warning once in a charged cell's first, rough run, since that starts from neutral atoms' density. That one is harmless."], "on r²SCAN": ["The guest is held so loosely that it would move by 0.29 Å (root mean square) along its softest direction at 300 K, against 0.04 Å in the pure crystal. Harmonic force constants describe that poorly, so these values are rough."], "on HSE06": ["The guest is held so loosely that it would move by 0.35 Å (root mean square) along its softest direction at 300 K, against 0.04 Å in the pure crystal. Harmonic force constants describe that poorly, so these values are rough."], "on PBEsol": ["The guest is held so loosely that it would move by 0.39 Å (root mean square) along its softest direction at 300 K, against 0.05 Å in the pure crystal. Harmonic force constants describe that poorly, so these values are rough."]}, "run_times": ["r²SCAN relaxation in VASP, 7 runs (64 to 216 atoms): 880 to 3,880 s each on 32 vCPUs (AMD EPYC, Intel Xeon).", "r²SCAN relaxation in VASP (64 atoms): 188 s on 16 vCPUs (AMD EPYC).", "r²SCAN force constants in VASP, 4 runs (64 atoms): 322 to 1,501 s each on 16 vCPUs (AMD EPYC, Intel Xeon).", "the change in the force constants, and the supercell's stability, 4 runs: 1 to 2 s each on 4 vCPUs (AMD EPYC, Intel Xeon).", "r²SCAN force constants in VASP, 8 runs (216 atoms): 1,340 to 3,072 s each on 32 vCPUs (AMD EPYC, Intel Xeon).", "the T-matrix, and the Boltzmann equation in phono3py, 3 runs: 352 to 433 s each on 16 vCPUs (AMD EPYC, Intel Xeon).", "the scattering's phase shifts, for any resonances, 3 runs: 80 to 111 s each on 16 vCPUs (AMD EPYC, Intel Xeon).", "HSE06 relaxation in VASP (64 atoms): 667 s on 16 vCPUs (AMD EPYC).", "HSE06 single point, with the orbitals' phases, in VASP (64 atoms): 233 s on 16 vCPUs (AMD EPYC).", "HSE06 force constants in VASP, 3 runs (64 atoms): 1,340 to 1,601 s each on 16 vCPUs (AMD EPYC, Intel Xeon).", "PBEsol relaxation in VASP (64 atoms): 137 s on 16 vCPUs (AMD EPYC).", "PBEsol force constants in VASP (64 atoms): 903 s on 16 vCPUs (Intel Xeon)."]}